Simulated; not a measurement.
{"formula": "MgCoIn", "space_group": "Pmmm", "property": "magnetocrystalline anisotropy and orbital moments", "method": {"name": "r²SCAN with spin–orbit coupling, in the projected form, by second variation, summed by tetrahedra", "program": "dft", "known_error": "On 20 ferromagnetic metals in our tests, given their measured structures and orders, it had the measured easy direction for 16 and the anisotropy constant within a factor of two for 10, but another order can reverse its sign. r²SCAN has no unique form for spins that can tilt. On 60 random magnets with small cells, in the DFT code but with smearing, older PAW data and coarser k-meshes, the spin–orbit part in its multicollinear form, which we trust less, differed from the projected form's by a median of 21%, and had the other sign for 6. In the projected form, second variation came within 10% of self-consistent runs for 56 of the 58 of those that had both."}, "notes": ["The anisotropy is for 0 K, and includes the dipolar energy. We haven't tested the orbital moments against measurements.", "The remaining notes are on the crystal's structure and ground state.", "r²SCAN puts the magnetic metals Cr, Fe and Co too low in energy beside many of their compounds, so one that has been made can seem unstable, most of all where that element is among its competing phases.", "r²SCAN can give a metal moments that are too large, or that the real one lacks, and can choose the wrong order."], "values": {"anisotropy_constant_MJ_per_m3": 0.26, "anisotropy_energy_meV_per_magnetic_atom": 0.095, "easy_axis": "c", "hard_axis": "b", "direction_is_clear_of_the_k_point_error": true, "orbital_moments_μB": {"spins along c": {"Co": 0.103}, "spins along a": {"Co": 0.086}}}, "structure": {"cell": {"a": 2.924, "b": 4.336, "c": 4.529}, "sites": [["Mg", "1a", 0, 0, 0], ["Co", "1d", 0.5, 0, 0.5], ["In", "1g", 0, 0.5, 0.5]], "relaxed_in": "r²SCAN", "starting_structure": "a calculated one from the Alexandria database"}, "ground_state": {"method": "r²SCAN", "program": "dft", "energy_above_hull_meV_per_atom": 142, "magnetic_order": "antiferromagnetic"}, "notes_on_the_results": {"notes": ["In the calculated order, spins are opposed in all of the Co–Co pairs at 2.92 Å. The real crystal's pattern can be another.", "Spin–orbit coupling is added to the collinear state by second variation. In r²SCAN the spin moments within atomic spheres are Co ±1.42 μB.", "The easiest direction is c. Spins along a cost 0.095 meV per magnetic atom more, and along b, the hardest, 0.564. The barrier between the first two is K = 0.265 MJ/m³, to within about 0.015 from the k-points and how they are summed.", "In meV per magnetic atom, the energy along a less that along c is made of +0.101 from spin–orbit coupling in second variation with smearing, −0.011 from removing the smearing and +0.005 from the dipolar fields between the atoms (without a sample's shape). Half the change in each element's spin–orbit energy is Mg −0.002, Co +0.024, In +0.093. That splits what two elements cause together equally between them, and would add up to the first part if second order were exact.", "Orbital moments are means over a site's atoms, projected on orthogonalised (Löwdin) atomic orbitals, in second variation, and positive where parallel to the atom's spin.", "The dipolar part is summed over the spin density of the run without spin–orbit coupling. It leaves out each atom's field on itself, taking an atom to be all the points that lie nearest to it. With touching spheres as the atoms, it would be +0.002 meV per magnetic atom, in place of +0.005.", "In its projected form, r²SCAN sees the spin density only along the direction that is being tested, so a tilt of the spins away from that direction has no exchange field.", "The finest k-mesh has 2,744 points. The directions' energies are summed on it by tetrahedra, which have no smearing but converge more slowly with the k-mesh. The density, the spin and orbital moments and the elements' shares have a Gaussian smearing of 0.1 eV. The PAW data and the cutoff, of 561 eV, are the defaults of the DFT code."]}, "run_times": {"this_property": ["r²SCAN single point (6 atoms, 7×7×7 k-mesh, spin-polarised): 18 s on 4 vCPUs (Intel Xeon).", "NumPy and SciPy, dipolar sum over the spin density: 3 s on 4 vCPUs (Intel Xeon).", "r²SCAN single point with force-theorem magnetic anisotropy, continued from the converged state (6 atoms, 7×7×7 k-mesh, 14×14×14 k-mesh for the non-self-consistent bands, spin-polarised): 3.6 min on 4 vCPUs (Intel Xeon).", "Together these used 16 vCPU-minutes."]}}